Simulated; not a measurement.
{"formula": "Cu2ZnSnS4", "space_group": "I-4", "property": "Raman spectrum", "method": {"name": "harmonic modes at Γ, from force constants, Born charges and Raman tensors by perturbation theory in r²SCAN, with Placzek's formula for a powder's areas at 532 nm and 300 K, off resonance", "program": "The DFT code, with our own scripts for the modes, their symmetries and their areas", "known_error": "In our tests on 40 insulators, half of 110 measured Raman lines were met within 1.4%, and nine in ten within 7%."}, "notes": ["Strongest means of largest area. Widths aren't calculated, and a narrow line may stand taller.", "Only a few kinds of bond are examined in naming a mode's motion, so it may also stretch others.", "The values leave out spin–orbit coupling.", "The remaining notes are on the crystal's structure and ground state.", "r²SCAN puts Cu's and Ag's filled d levels too high, so such a compound's gap is typically 0.6 to 1.1 eV too narrow, and can close."], "caution": "Some of these results are doubtful; see the notes after them.", "structure": {"cell": {"a": 5.414, "c": 10.823}, "sites": [["Cu", "2a", 0, 0, 0], ["Cu", "2c", 0, 0.5, 0.25], ["Zn", "2b", 0, 0, 0.5], ["Sn", "2d", 0, 0.5, 0.75], ["S", "8g", 0.2422, 0.2642, 0.3791]], "relaxed_in": "r²SCAN", "starting_structure": "a measured one from the Crystallography Open Database"}, "values": {"lines_allowed_by_symmetry": 15, "strongest_line_cm-1": null, "strongest_line_percent_of_area": null, "strongest_line_efficiency_1e-9_per_cm_per_sr": null, "total_efficiency_1e-9_per_cm_per_sr": null, "lines": [{"frequency_cm-1": 77, "symmetry": "E", "area_percent_of_strongest": null, "kinetic_energy_and_motion": "Cu 69%"}, {"frequency_cm-1": 89, "symmetry": "B", "area_percent_of_strongest": null, "kinetic_energy_and_motion": "Cu 52%, Zn 23%, Sn 15%"}, {"frequency_cm-1": 99, "symmetry": "B", "area_percent_of_strongest": null, "kinetic_energy_and_motion": "Cu 63%, Sn 17%"}, {"frequency_cm-1": 100, "symmetry": "E", "area_percent_of_strongest": null, "kinetic_energy_and_motion": "Sn 32%, Zn 28%, Cu 26%"}, {"frequency_cm-1": 149, "symmetry": "E", "area_percent_of_strongest": null, "kinetic_energy_and_motion": "Cu 58%, Zn 25%"}, {"frequency_cm-1": 167, "symmetry": "B", "area_percent_of_strongest": null, "kinetic_energy_and_motion": "Zn 38%, Cu 35%, Sn 22%"}, {"frequency_cm-1": 236, "symmetry": "B", "area_percent_of_strongest": null, "kinetic_energy_and_motion": "S 73%, Cu 18%; stretches Cu–S"}, {"frequency_cm-1": 248, "symmetry": "E", "area_percent_of_strongest": null, "kinetic_energy_and_motion": "S 75%; stretches Cu–S"}, {"frequency_cm-1": 284, "symmetry": "A", "area_percent_of_strongest": null, "kinetic_energy_and_motion": "S 100%; stretches Cu–S"}, {"frequency_cm-1": 289, "symmetry": "E", "area_percent_of_strongest": null, "kinetic_energy_and_motion": "S 80%; stretches Zn–S and Cu–S"}, {"frequency_cm-1": 290, "symmetry": "A", "area_percent_of_strongest": null, "kinetic_energy_and_motion": "S 100%; stretches Cu–S"}, {"frequency_cm-1": 313, "symmetry": "B", "area_percent_of_strongest": null, "kinetic_energy_and_motion": "S 88%; stretches Zn–S and Cu–S"}, {"frequency_cm-1": 323, "symmetry": "A", "area_percent_of_strongest": null, "kinetic_energy_and_motion": "S 100%"}, {"frequency_cm-1": 331, "symmetry": "E", "area_percent_of_strongest": null, "kinetic_energy_and_motion": "S 83%, Sn 17%"}, {"frequency_cm-1": 344, "symmetry": "B", "area_percent_of_strongest": null, "kinetic_energy_and_motion": "S 85%, Sn 15%"}], "optical_modes_by_where_symmetry_allows_them": {"Raman": "3A", "Raman and infrared": "6B + 6E"}, "mean_electronic_permittivity": 9.28}, "measured": ["The measured highest Raman-active phonon that isn't an LO mode is 352 cm⁻¹, by polarised Raman scattering, on a single crystal (Guc et al., Scientific Reports, 2016).", "A measured frequency includes anharmonicity, which a harmonic one leaves out, and a mode that the measurement doesn't see can lie higher.", "Measured: electronic permittivity 7.2 (room-temperature ellipsometry).", "Measured: electronic permittivity 6.95 (Sellmeier extrapolation to infinite wavelength, spectroscopic ellipsometry)."], "ground_state": {"method": "r²SCAN", "program": "dft", "energy_above_hull_meV_per_atom": 2, "magnetic_order": "none"}, "notes_on_the_results": {"notes": ["In r²SCAN the least direct gap is only 0.48 eV, under our limit of 0.7 eV, below which a response of third order depends strongly on the gap, and may not be converged. So the lines' areas are unsettled, and nothing that rests on them counts as a value.", "This crystal's measured lines, matched by symmetry and order, are from Guc et al. (PMC4726006).", "By the unsettled areas, the line of largest area, at 323 cm⁻¹ and of symmetry A, has an efficiency of 50234 × 10⁻⁹ per cm and steradian, and 42% of the area of all the transverse lines. Together, they have 120171 × 10⁻⁹ per cm and steradian.", "The line at 290 cm⁻¹ is 77% as strong as the strongest, so the calculation's error could make them change places.", "In the vibration at 323 cm⁻¹, with the largest move of an atom taken as 0.1 Å, the first-order changes of length include −0.01 to +0.03 Å for Cu–S (2.30 Å long), +0.06 Å for Zn–S (2.34 Å long) and −0.09 Å for Sn–S (2.44 Å long).", "With a least direct gap of only 0.48 eV in r²SCAN, the Raman strengths are rough, and in our test a gap of 1.2 eV gave ZnO the wrong strongest line. They grow fast as a gap narrows, so any error in the gap shows in them, and a laser of 2.33 eV that is near the real gap, or above it, gives other strengths, by resonance.", "Polar modes are given at their transverse frequencies, with only the Raman area that is scattered within about 15 cm⁻¹ of those. Their longitudinal and oblique waves scatter at other frequencies, up to 358 cm⁻¹, and are left out of the lines, the total and the shares.", "A separate calculation of its harmonic spectrum, by frozen waves, found no imaginary mode at its own wavevectors."]}, "run_times": {"this_property": ["r²SCAN DFPT Γ-point phonons, permittivity and Born charges with their ground state (8 atoms, 245 k-points, further k-points of its own for the field's response): 81 s on 16 vCPUs (AMD EPYC).", "r²SCAN DFPT Raman tensors and χ⁽²⁾ with their ground state (8 atoms, 5×5×5 k-mesh, 8×8×8 k-mesh for the density and further k-points of its own for the field's response): 12 min on 16 vCPUs (AMD EPYC).", "Together these used 3.6 vCPU-hours."]}}